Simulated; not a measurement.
{"formula": "IrSi", "space_group": "Pnma", "property": "core-level shift in X-ray photoemission", "of": {"line": "Ir 4f", "reference": "iridium, in space group 225"}, "method": {"name": "r²SCAN without spin–orbit coupling, with a core electron lifted to the Fermi level on one atom in a supercell of 32 atoms, and the valence electrons relaxed (ΔSCF). Our own script subtracts the reference crystal's result", "program": "VASP 6.6.1", "known_error": "In our tests on 43 lines of metals it missed the measured shifts by 0.3 eV on average, and Pd's and Pt's in intermetallics were about 0.6 too high."}, "notes": ["A positive shift is a higher binding energy than the reference's. The initial-state part is from the level's depth in the ground state, and the screening part is positive where the hole is screened less well than in the reference. Satellites, vibrations and surfaces are left out.", "The level's depth is from the crystal's own cell, and the screening part from two runs of the supercell with the same settings, with the hole and without. There the hole's atom is a species of its own, and the others may have softer PAW files.", "The reference was calculated at its measured structure."], "caution": "The crystal's structure or ground state is in some doubt; see the notes after the results.", "values": {"binding_energy_from_the_fermi_level_eV": 60.26, "binding_energy_shift_eV": -0.54, "initial_state_part_eV": -0.89, "screening_part_eV": 0.34, "counted_from": "the Fermi level", "reference_counted_from": "the Fermi level"}, "structure": {"cell": {"a": 5.542, "b": 3.25, "c": 6.272}, "sites": [["Ir", "4c", 0.0012, 0.25, 0.2053], ["Si", "4c", 0.1813, 0.25, 0.563]], "relaxed_in": "r²SCAN", "starting_structure": "a measured one from the Crystallography Open Database"}, "ground_state": {"method": "r²SCAN", "program": "our DFT code", "energy_above_hull_meV_per_atom": 0, "magnetic_order": "none"}, "notes_on_the_results": {"notes": ["The remaining notes are on the crystal's structure and ground state.", "Learned potentials relaxed some other structures of this formula and put them higher, and DFT didn't calculate them, so one may still be lower."]}, "run_times": {"this_property": ["VASP, r²SCAN ground state with its core levels, 2 runs: 13 s (1 atom, 24×24×24 k-mesh) and 54 s (8 atoms, 792 k-points) on 16 vCPUs (AMD EPYC).", "VASP, r²SCAN ΔSCF core-level binding energy from a ground state and a core-hole run, 2 runs (4×4×4 k-mesh): 4.0 min (27 atoms) and 5.2 min (32 atoms) on 16 vCPUs.", "Together these used 2.8 vCPU-hours.", "Its runs, timed or not, include those on its reference."]}}